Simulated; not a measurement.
{"formula": "FeNF2", "space_group": "C2/m", "property": "a calculation that gave no result", "of": {"calculation": "the phonons' Boltzmann equation", "settings": {"functional": "r2SCAN+U", "temperature": 300, "grain": 100}}, "method": {"name": "the phonons' Boltzmann equation, for the crystal as relaxed in r²SCAN+U+rVV10 (U = 2.5 eV on Fe)", "program": "dft"}, "notes": ["The remaining notes are on the crystal's structure and ground state.", "In our tests on five chlorides and bromides, the gap in r²SCAN with a U was up to 1.5 eV too narrow. We have tested no fluoride, whose gap may be several eV too narrow.", "r²SCAN+U+rVV10 can choose the wrong magnetic order, or give one to a crystal that really has none."], "caution": "Some of these results are doubtful; see the notes after them.", "structure": {"cell": {"a": 14.122, "b": 3.335, "c": 5.456, "beta": 91.78}, "sites": [["Fe", "4i", 0.2478, 0, 0.2506], ["N", "4i", 0.0101, 0, 0.0976], ["F", "4i", 0.1842, 0, 0.5742], ["F", "4i", 0.3163, 0, 0.9323]], "relaxed_in": "r²SCAN+U+rVV10 (U = 2.5 eV on Fe)", "starting_structure": "a calculated one from the Alexandria database"}, "ground_state": {"method": "r²SCAN+U+rVV10", "program": "dft", "energy_above_hull_meV_per_atom": 99, "magnetic_order": "ferromagnetic", "kind_of_order_is_decided_in_this_method": false}, "notes_on_the_results": {"notes": ["Those differ slightly, which adds to the error of any difference between the runs, and can by itself fail a check.", "The conductivity isn't settled, since the fitted force constants miss the harmonic forces by 17.1%, where the limit is 5%. That is a failure of the fit, which in a magnet or a metal can come of the electrons changing their state as the atoms move.", "The remaining notes are on the crystal's structure and ground state.", "The crystal's relaxation moved far from the starting structure.", "The crystal's relaxation began in space group P-1 with 8 atoms in the primitive cell, and ended within 0.03 Å of the higher symmetry of space group C2/m.", "The magnetic order is undecided, since the lowest states are too close to rank with confidence."]}, "run_times": {"this_calculation": ["Drawing of randomly displaced supercells: 2 s on 4 vCPUs (AMD EPYC).", "r²SCAN+U+rVV10 single point, 103 runs (spin-polarised): from 18 s (32 atoms, 2×2×2 k-mesh) to 2.0 min (40 atoms, 12 k-points) on 16 vCPUs, summing to 67 min.", "r²SCAN+U+rVV10 single point, 34 runs (spin-polarised): from 20 s (24 atoms, 2×2×2 k-mesh) to 2.7 min (24 atoms, 8 k-points) on 4 vCPUs (AMD EPYC), summing to 25 min.", "r²SCAN+U+rVV10 single point, with its SCF unconverged (40 atoms, 2×2×2 k-mesh, spin-polarised): 5.1 min on 16 vCPUs (AMD EPYC).", "r²SCAN+U+rVV10 single point, 39 runs (spin-polarised): from 3.0 min (32 atoms, 2×2×2 k-mesh) to 16 min (40 atoms, 2×2×2 k-mesh) on 16 vCPUs, summing to 5.2 h.", "r²SCAN+U+rVV10 single point, 6 runs (24 atoms, spin-polarised): from 6.5 min to 8.7 min (both of those: 2×2×2 k-mesh) on 4 vCPUs (AMD EPYC), summing to 46 min.", "PBEsol+U single point, 4 runs (8 atoms, spin-polarised): from 8 s (36 k-points, light settings) to 14 s (84 k-points) on 4 vCPUs (AMD EPYC), summing to 42 s.", "PBEsol+U search for the lowest filling of the orbitals, 2 runs (8 atoms, 20 k-points, spin-polarised, light settings): 6 to 21 s each on 4 vCPUs (AMD EPYC).", "PBEsol+U relaxation, 3 runs (8 atoms, spin-polarised): from 10 s (80 k-points, 2 steps) to 23 s (84 k-points, 16 steps) on 16 vCPUs (AMD EPYC), summing to 55 s.", "PBEsol+U single point with band energies, 2 runs (8 atoms, 264 k-points, spin-polarised): 13 s (bands at 61 k-points) and 17 s (bands at 228 k-points) on 16 vCPUs (AMD EPYC).", "PBEsol+U DFPT permittivity and Born charges with their ground state (8 atoms, 80 k-points, spin-polarised): 74 s on 16 vCPUs (AMD EPYC).", "phono3py, harmonic phonons, after a fit of force constants to given forces (8 atoms, 1,122 q-points): 51 s on 16 vCPUs (AMD EPYC).", "Together these used 108 vCPU-hours."]}}